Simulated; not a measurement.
{"formula": "Na8Ga2O7", "space_group": "P2_1/c", "property": "point defect", "of": {"defect": "Co on Ga's site", "site": ["Ga", "4e", 0.1927, 0.7158, 0.154]}, "method": {"name": "HSE06 supercell at one k-point, with the atoms held where r²SCAN left them after a search in PBEsol, and corrected for its size", "program": "VASP 6.6.1, with our DFT code for the band gap and the permittivities, and pydefect 0.10.1 for the correction", "known_error": "Twelve levels of V to Ni in five semiconductors, none an oxide or halide, lay 0.2 eV too near the valence band on average and up to 0.75."}, "notes": ["VASP then ran HSE06 on four of the defect's structures and on the perfect cell, with the atoms held. Those are the states that were stable in r²SCAN or might become so, with any other spin that lay lowest in PBEsol but that neither of the two could hold, and the hybrid hasn't tested any other charge. The valence-band top is the perfect cell's highest level, moved by r²SCAN's step from its k-point to the true top, and the gap of 4.0 eV is HSE06's by our DFT code.", "Where Co has a partly filled d or f shell, its levels are less sure, since its structures and spins come from semilocal functionals, and a hybrid too can misplace such a shell.", "An electron that might trap itself beside it wasn't sought. Only the nearest neighbours are listed, so longer bonds may be left out.", "The remaining notes are on the crystal's structure and ground state.", "The gap in r²SCAN is typically 20 to 30% too narrow, by our tests."], "caution": "Some of these results are doubtful; see the notes after them.", "values": {"host_band_gap_eV": 3.98, "stable_charges": [1, 0, -1], "transition_levels": [{"charges": "+1/0", "above_valence_band_eV": 1.33, "below_conduction_band_eV": 2.65}, {"charges": "0/-1", "above_valence_band_eV": 3.1, "below_conduction_band_eV": 0.88}]}, "structure": {"cell": {"a": 8.611, "b": 10.914, "c": 9.969, "beta": 107.69}, "sites": [["Na", "4e", -0.0002, 0.2321, 0.1277], ["Na", "4e", 0.0687, 0.0281, 0.6434], ["Na", "4e", 0.1596, 0.5039, 0.4828], ["Na", "4e", 0.2132, 0.2502, 0.9294], ["Na", "4e", 0.2435, 0.5539, 0.7904], ["Na", "4e", 0.3824, 0.026, 0.5781], ["Na", "4e", 0.3946, 0.7402, 0.4679], ["Na", "4e", 0.4139, 0.0381, 0.8566], ["Ga", "4e", 0.1927, 0.7158, 0.154], ["Ga", "4e", 0.4068, 0.2026, 0.226], ["O", "4e", 0.0446, 0.6526, 0.6073], ["O", "4e", 0.1729, 0.616, 0.9976], ["O", "4e", 0.1784, 0.6184, 0.3013], ["O", "4e", 0.2503, 0.1757, 0.6834], ["O", "4e", 0.3979, 0.1115, 0.379], ["O", "4e", 0.394, 0.1106, 0.0675], ["O", "4e", 0.3971, 0.7021, 0.7175]], "relaxed_in": "r²SCAN", "starting_structure": "a measured one from the Crystallography Open Database"}, "ground_state": {"method": "r²SCAN", "program": "our DFT code", "energy_above_hull_meV_per_atom": 0, "magnetic_order": "none"}, "notes_on_the_results": {"notes": ["Charges from +2 to −2 were calculated, in a supercell of 68 atoms whose images lie 8.6 Å apart. There, at one mean-value k-point, away from Γ, VASP relaxed 29 defect structures with PBEsol, and then, with r²SCAN, the best at each charge that the defect held. A relaxation stops, often at its first step in the second functional, once it is predicted to gain under 4 meV more in the first or 8 meV in the second, and that gain is counted. One that runs out of steps may have up to 50 meV left. The size correction (after Kumagai and Oba) uses a static permittivity of 7.4 to 9.9 by axis. Of two sites it is on the one that is lowest at a charge of 0, by 0.10 eV in PBEsol. Its other charges were started only there, and on another site its levels may differ.", "As the Fermi level rises through the gap, the defect's charge goes from +1 to 0, then −1. (+1/0) lies 1.33 eV above the valence-band top and 2.65 eV below the conduction-band bottom. (0/−1) lies 3.10 eV above the valence-band top and 0.88 eV below the conduction-band bottom.", "Counting from the valence-band top, the study from r²SCAN's energies, in the same gap, has (+1/0) at 1.84 eV; (0/−1) at 3.43 eV.", "At a charge of 0, with four unpaired electrons and 78% of the atoms' spin on one Co, it has 4 O at 1.83 to 1.96 Å, where Ga had 4 O at 1.85 to 1.90 Å. At a charge of −1, with three unpaired electrons and 91% of the atoms' spin on one Co, it has 4 O at 1.94 to 2.08 Å, where Ga had 4 O at 1.85 to 1.90 Å. At a charge of +1, with five unpaired electrons and 67% of the atoms' spin on one Co, it has 4 O at 1.79 to 1.85 Å, where Ga had 4 O at 1.85 to 1.90 Å.", "HSE06 often makes so wide a gap too narrow, by a few tenths of an eV or, in the widest, by over 2 eV, so levels may lie further from one edge or both than is given, and one just inside the true gap may be missed."]}, "run_times": {"this_property": ["Our DFT code, r²SCAN single point (68 atoms, 12 k-points): 8 s on 16 vCPUs (AMD EPYC).", "Our DFT code, HSE06 single point with band energies (68 atoms, 12 k-points, bands at 1 k-point): 4.1 min on 32 vCPUs (AMD EPYC).", "Our DFT code, r²SCAN single point with band energies (68 atoms, 24 k-points, bands at 4 k-points): 17 s on 16 vCPUs (AMD EPYC).", "Our DFT code, r²SCAN DFPT Γ-point phonons, permittivity and Born charges with their ground state (68 atoms, 12 k-points, further k-points of its own for the field's response): 6.3 min on 16 vCPUs (AMD EPYC).", "pydefect, finite-size charge corrections, 32 runs: 1 to 3 s each on 4 vCPUs (AMD EPYC), summing to 66 s.", "Its runs, timed or not, include those on the perfect crystal, and the semilocal search for the defect's structures."]}}